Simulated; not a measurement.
{"formula": "K2CN2", "space_group": "C2/m", "property": "Seebeck coefficient against doping and temperature", "of": {"carriers": "electrons"}, "method": {"name": "Boltzmann equation at a constant relaxation time, on HSE06's bands with spin–orbit coupling, as our own script fitted them to its levels and r²SCAN's", "program": "The DFT code and BoltzTraP2 26.3.1", "known_error": "In our only tests with gaps over 1 eV in r²SCAN, on three oxides and TiCoSb, whose gaps reach 2.2 eV, it fell short of all 14 measured coefficients, typically by a third."}, "notes": ["BoltzTraP2 interpolated the bands from 400 k-points that symmetry leaves distinct, and misses further points near the edges by about 1 meV.", "Each mass is that of one parabolic band with as many electrons and the same conductivity or Seebeck coefficient.", "The values without an axis are for grains of all orientations side by side. In so low a symmetry the axes are the conductivity's principal ones, which are found anew at each doping and temperature.", "While one sign of carrier conducts, the coefficient depends on how the relaxation time changes with energy, and not on its length. The second set of values has scattering in proportion to the density of states, which in doped crystals missed measurements by more, nearly always falling short, and sometimes had the wrong sign.", "The highest power factor is sought among the dopings of 10¹⁷ to 10²¹ per cm³ that give the coefficient the carriers' own sign, and leave the Fermi level within 0.5 eV of the gap.", "Doping only moves the Fermi level in the static crystal's bands, which is crude at 10²¹ per cm³. Phonon drag and polarons are left out, and whether the crystal can be so doped or so heated isn't calculated.", "The remaining notes are on the crystal's structure and ground state.", "The gap in r²SCAN is typically 20 to 30% too narrow, by our tests."], "caution": "The crystal's structure or ground state is in some doubt; see the notes after the results.", "structure": {"cell": {"a": 5.784, "b": 5.686, "c": 5.74, "beta": 108.41}, "sites": [["K", "4i", 0.3239, 0, 0.7127], ["C", "2a", 0, 0, 0], ["N", "4i", 0.1606, 0, 0.2021]], "relaxed_in": "r²SCAN", "starting_structure": "a calculated one from the Materials Project"}, "values": {"net_doping_per_cm3": [1e+18, 1e+19, 1e+20, 1e+21], "seebeck_coefficient_microvolt_per_K": {"300 K": [-448, -254, -93, -22], "600 K": [-539, -342, -159, -44], "900 K": [-592, -394, -204, -65]}, "seebeck_coefficient_with_scattering_by_density_of_states_microvolt_per_K": {"300 K": [-399, -209, -65, -11], "600 K": [-491, -295, -120, -22], "900 K": [-543, -346, -161, -33]}, "seebeck_coefficient_by_axis_microvolt_per_K": {"best conducting": {"300 K": [-448, -255, -94, -23], "600 K": [-540, -343, -160, -47], "900 K": [-594, -396, -207, -69]}, "second": {"300 K": [-449, -255, -94, -22], "600 K": [-540, -343, -160, -44], "900 K": [-593, -395, -206, -65]}, "third": {"300 K": [-447, -253, -91, -19], "600 K": [-536, -339, -156, -38], "900 K": [-587, -390, -200, -56]}}, "conductivity_over_relaxation_time_1e18_per_ohm_m_s": {"300 K": [0.04, 0.4, 3.9, 35], "600 K": [0.039, 0.39, 3.9, 35], "900 K": [0.038, 0.38, 3.8, 34]}, "conductivity_over_relaxation_time_by_axis_1e18_per_ohm_m_s": {"best conducting": {"300 K": [0.046, 0.46, 4.5, 43], "600 K": [0.045, 0.45, 4.5, 42], "900 K": [0.045, 0.45, 4.5, 42]}, "second": {"300 K": [0.038, 0.38, 3.8, 35], "600 K": [0.038, 0.38, 3.7, 34], "900 K": [0.037, 0.37, 3.7, 34]}, "third": {"300 K": [0.036, 0.36, 3.4, 28], "600 K": [0.035, 0.34, 3.4, 28], "900 K": [0.033, 0.33, 3.3, 27]}}, "fermi_level_above_the_conduction_band_bottom_eV": {"300 K": [-0.07, 0.0, 0.1, 0.48], "600 K": [-0.19, -0.07, 0.08, 0.48], "900 K": [-0.34, -0.16, 0.05, 0.47]}, "conductivity_mass_in_electron_masses": {"300 K": [0.71, 0.71, 0.72, 0.8], "600 K": [0.72, 0.72, 0.73, 0.81], "900 K": [0.73, 0.73, 0.74, 0.82]}, "seebeck_mass_in_electron_masses": {"300 K": [0.7, 0.7, 0.71, 0.73], "600 K": [0.71, 0.71, 0.71, 0.73], "900 K": [0.71, 0.71, 0.72, 0.73]}, "highest_power_factor_over_relaxation_time_1e10_W_per_m_K2_s": {"300 K": 3.6, "600 K": 9.9, "900 K": 18}, "doping_at_that_power_factor_per_cm3": {"300 K": 5e+19, "600 K": 1e+20, "900 K": 3e+20}, "seebeck_coefficient_at_that_power_factor_microvolt_per_K": {"300 K": -129, "600 K": -133, "900 K": -135}, "gap_of_these_bands_eV": 4.61}, "ground_state": {"method": "r²SCAN", "program": "dft", "energy_above_hull_meV_per_atom": 0, "magnetic_order": "none"}, "notes_on_the_results": {"notes": ["The bands are r²SCAN's, corrected by a fit to HSE06's own levels at 72 k-points. Near the edges the fit misses a point that is left out of it by about 2 meV, on average.", "The bands have a gap of 4.61 eV, against a gap of 3.87 eV in r²SCAN with spin–orbit coupling.", "Within 0.3 eV of their bottom, the conduction bands have minima at Γ (one valley).", "The remaining notes are on the crystal's structure and ground state.", "Learned potentials relaxed some other structures of this formula and put them higher, and DFT didn't calculate them, so one may still be lower."]}, "run_times": {"this_property": ["r²SCAN+SOC single point with band energies, 2 runs (5 atoms, 96 k-points): 5 s (bands at 138 k-points) and 7 s (bands at 262 k-points) on 16 vCPUs (AMD EPYC).", "r²SCAN+SOC single point with band energies, 3 runs (5 atoms, 96 k-points): from 8 s (bands at 4 k-points) to 15 s (bands at 32 k-points) on 4 vCPUs, summing to 36 s.", "Gaussian-process model of a hybrid's correction to the bands, 3 runs: 1 to 2 s each on 4 vCPUs (AMD EPYC), summing to 5 s.", "HSE06+SOC single point with band energies, 2 runs (5 atoms, 75 k-points, light settings): 16 s (bands at 28 k-points) and 17 s (bands at 20 k-points) on 16 vCPUs (AMD EPYC).", "BoltzTraP2, band interpolation and Boltzmann transport (5 atoms, 3 bands, 400 irreducible k-points): 8 s on 4 vCPUs (AMD EPYC).", "BoltzTraP2, band interpolation and search for valleys (5 atoms, 3 bands, 400 irreducible k-points): 7 s on 4 vCPUs (AMD EPYC).", "Together these used 16 vCPU-minutes."]}}